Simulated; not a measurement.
{"material": "amorphous As₂₉Sb₂₀Te₅₁", "nominal_atomic_percent": {"As": 29.0, "Sb": 20.0, "Te": 51.0}, "how_its_cells_were_made": "A learned potential (a NEP) cooled 6 melts of about 100 atoms (starting temperature 1200 K) at 0.7 K/ps, under 0.3 GPa, and another, PET-MAD, annealed them. VASP, in r²SCAN+rVV10 without spin, then relaxed each glass's atoms and volume at 0 K. The melts were cooled under a load, which was chosen to bring six trial glasses near their measured densities. So fast a quench leaves more disorder than a real glass has, and the composition may really crystallise or unmix.", "cells": 6, "density": {"method": "The volume that VASP's r²SCAN+rVV10 gave after the learned potential's quench.", "known_error": "It was about 4% under the measured density in 32 chalcogenide glasses and films.", "g_per_cm3": 5.59}, "thermal_conductivity": {"method": "Calculated by the harmonic theory of Allen and Feldman, in r²SCAN+rVV10 without spin, by our plane-wave PAW DFT code. That relaxed each cell's atoms again at its volume, to 0.003 eV/Å, and found its force constants by perturbation theory, at 300 eV and Γ. They were interpolated to 4×4×4 wavevectors, with the long-ranged forces of the Born charges. Those forces are left out in cells 1, 4 and 6, where the filled and empty levels at that k-point, which may be a defect's, lie within 0.5 eV, and the levels there are smeared by 0.05 eV. A mode's diffusivity sums its couplings to the others by the heat flux, and we gave that sum's delta function a Gaussian's standard deviation of 0.29 to 0.3 meV, which is four spacings of the lower half of the modes. The modes have Bose–Einstein statistics, and the structure is frozen at every temperature. Anharmonicity, the long free paths of sound waves, any electrons' heat and a film's interfaces are left out.", "known_error": "It usually reads low, and it failed its check on changes. For about 35 chalcogenide glasses and films at room temperature, it gave a median of about 0.75 of the measured value, and 0.6 to 1.15 for eight in ten. Most bulk selenides read about 0.7, as did Ge₂Sb₂Te₅, the best-measured film, while one laboratory's films and two Te-rich glasses mostly read high. It followed the changes among bulk Ge–Ga–Se glasses, but among like tellurides it did worse than assuming none. Other temperatures are unchecked, and many such glasses soften or crystallise below 600 K.", "numerical_tests": "In tests on about ten chalcogenide cells, another k-point moved the value at 300 K by up to 4%, and the recommended 500 eV by about 1% at most. Leaving out the Born charges' forces lowered it by 2 to 6%. VASP's force constants, with our own sum, gave 7% more in one cell. Twice the atoms moved GeSe₂'s by −1 ± 3%.", "cautions": ["Some of these results are doubtful; see the notes after them."], "at_300_k_w_per_m_k": 0.139, "its_standard_error_over_the_cells": 0.005, "by_cell_at_300_k_w_per_m_k": {"1": 0.146, "2": 0.137, "3": 0.147, "4": 0.123, "5": 0.126, "6": 0.156}, "thermal_diffusivity_at_300_k_mm2_per_s": 0.114, "by_temperature_w_per_m_k": {"100 K": 0.131, "150 K": 0.136, "200 K": 0.138, "250 K": 0.139, "300 K": 0.139, "400 K": 0.14, "500 K": 0.14, "600 K": 0.14}, "notes_on_the_results": {"cautions": ["In cell 6, some interpolated modes away from Γ are imaginary, and are left out."]}}, "minimum_thermal_conductivity": {"method": "Cahill and Pohl's formula, for comparison, with the speeds of sound from Voigt's averages of VASP's r²SCAN+rVV10 elastic constants. For those a learned potential proposed how the ions follow a strain.", "known_error": "It reads high. For about 35 chalcogenides, the value at 300 K was a median 1.3 times the measured one, and 1.1 to 2.1 for eight in ten. Such cells' Young's moduli average about 14% under the measured ones, so the speeds are probably a little low.", "longitudinal_and_transverse_speeds_km_per_s": [2.26, 1.2], "at_300_k_w_per_m_k": 0.25, "at_high_temperature_w_per_m_k": 0.25}, "thermodynamics": {"method": "Our harmonic sums over the same r²SCAN+rVV10 modes of our DFT code, at constant volume.", "known_error": "They weren't checked against measurements. They leave out anharmonicity, expansion, the glass transition and the configurational entropy.", "heat_capacity_j_per_g_k": {"100 K": 0.18, "150 K": 0.201, "200 K": 0.211, "250 K": 0.215, "300 K": 0.218, "400 K": 0.221, "500 K": 0.222, "600 K": 0.223}, "vibrational_entropy_at_300_k_j_per_k_and_mole_of_atoms": 47.7, "zero_point_energy_mev_per_atom": 19.7}, "vibrations": {"method": "Our sums over the same harmonic r²SCAN+rVV10 modes and Allen–Feldman diffusivities of our DFT code, with the cells pooled. A participation ratio is 1 where all atoms share a mode's energy equally.", "known_error": "They weren't checked against measurements. In four cells of various glasses, VASP's wavenumbers agreed within about 5 cm⁻¹ (root mean square). So small a cell describes the lowest band poorly, and overstates a localised mode's participation ratio.", "columns": ["per cent of the modes", "their mean diffusivity in mm²/s", "per cent of the conductivity at 300 K", "their mean participation ratio at Γ", "per cent of the infrared intensity at Γ, by the Born charges of cells 2, 3 and 5"], "by_wavenumber_per_cm": {"0 to 20": [3.5, 0.438, 13.9, 0.4, 1.1], "20 to 40": [12.2, 0.266, 29.2, 0.47, 5.7], "40 to 60": [14.9, 0.183, 24.5, 0.46, 9.8], "60 to 80": [13.9, 0.125, 15.5, 0.43, 11.8], "80 to 100": [10.1, 0.085, 7.6, 0.32, 15.1], "100 to 120": [6.9, 0.046, 2.8, 0.2, 11.5], "120 to 140": [6.0, 0.04, 2.1, 0.16, 16.2], "140 to 160": [7.7, 0.028, 1.8, 0.14, 11.5], "160 to 180": [7.1, 0.018, 1.1, 0.11, 6.5], "180 to 200": [7.7, 0.014, 0.9, 0.09, 5.5], "200 to 220": [5.3, 0.008, 0.4, 0.07, 3.1], "220 to 240": [3.2, 0.004, 0.1, 0.05, 1.7], "240 to 260": [1.3, 0.001, 0.0, 0.04, 0.4], "260 to 280": [0.1, 0.0, 0.0, 0.03, 0.0]}}, "dielectric_response": {"method": "Perturbation theory in r²SCAN+rVV10 by our DFT code, on one shifted k-point, with the ions' part from the harmonic modes at Γ. One soft mode can dominate that part in a cell, so these are medians over cells 2, 3 and 5.", "known_error": "These weren't checked against measurements, and defect levels in a quenched cell's gap can inflate them. In 99 chalcogenide cells the electronic constant was a median 6% above that of a method in VASP, and the static one 9%. In cells 2, 3 and 5, the program warned that the k-points may be too few for this response.", "electronic_dielectric_constant": 18.1, "static_dielectric_constant": 35.9, "mean_born_charges_e": {"As": 0.41, "Sb": 3.12, "Te": -1.42}}, "run_times": ["r²SCAN+rVV10 relaxation, perturbation theory and Allen–Feldman sums in our DFT code, 3 runs (98 to 102 atoms): 711 to 3,849 s each on 16 vCPUs (AMD EPYC).", "r²SCAN+rVV10 relaxation, perturbation theory with a field and Allen–Feldman sums in our DFT code, 3 runs (98 to 102 atoms): 1,019 to 3,379 s each on 16 vCPUs (AMD EPYC)."]}